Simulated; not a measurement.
{"material": "amorphous Y₀.₇Ga₀.₃O₁.₅ on Ge", "family": "amorphous insulators on silicon, germanium and other cubic channels", "design": {"channel": "Ge", "host": "Y", "guest": "Ga", "share": 0.3, "nitrogen": 0}, "what": "one periodic stack of amorphous Y₀.₇Ga₀.₃O₁.₅ and Ge(001), with two interfaces", "formula": "Ga15Y35Ge88O91", "method": "A stack is periodic, with two abrupt interfaces on Ge(001), and has no native oxide, interlayer, hydrogen or fixed charge. The insulator has just enough extra anions to take the electrons of the faces' cut bonds. The insulator was melted and quenched between the faces by the learned potential PET-MAD, with every mass set to 25 u, under restraints that keep the channel whole, its back bonds free of anions, the anions apart and the film unpolarised. Then r²SCAN relaxed it for up to about eight steps at one k-point, with the channel's inner planes held, and lined up the two sides by the potentials at their atoms. The insulator's edges are medians over 6 cells of the glass alone, which PET-MAD quenched and r²SCAN relaxed. They are from PBE0 with 1/ε∞ of exact exchange, in one snapshot of PET-MAD's zero-point and 300 K vibrations. The channel's edges are HSE06's at r²SCAN's lattice, with the valence edge raised as spin–orbit coupling raises r²SCAN's. The code is our DFT code, but for the channel's lattice and spin–orbit shift and the glass's ε∞, which are VASP's.", "check_against_measurements": {"summary": "This method failed its check, against internal photoemission from one group on 12 channels and photoemission from seven groups on silicon. Between channels, a change in the insulator's conduction edge over the channel's valence edge was 0.68 eV off (root mean square), where 0.5 was allowed and predicting no change gives 0.70. A change of insulator was 0.69 eV off for electrons, against 0.64, and 0.87 for holes, against 0.92. Without silica, both were about twice as far off as predicting no change. Against internal photoemission, the conduction edges of insulators other than silica lay 0.5 eV too low on silicon, on average, and 0.5 eV too high on germanium. Barriers for holes were 0.7 eV too high on average, and Al₂O₃'s and HfO₂'s on silicon 0.9 to 2.3 eV too high. Nine of the alloy channels weren't compared, SiGe among them. The channel's gap, which the barrier for electrons subtracts, is unchecked, as are the density, the permittivity and the bonds.", "properties": {}}, "caveats": ["The potential feels no long-range field, and it sets where the ions near the interface end up, and so the interface's dipole. Melting eight pairs again in r²SCAN moved their mean barriers by up to 0.7 eV, and the standard errors leave that out.", "A stack has a gap if r²SCAN gives it over 0.3 eV at its one k-point. The others are averaged in, and the mean is unsound if they are the majority.", "By our own rule, a cell is partly crystallised if its cations' strongest Bragg peak is over half a perfect crystal's. Glassy ones have 0.15 to 0.4 of it, and some lie between.", "The hybrid's gaps of these glasses can miss those of real films by about 2 eV either way. Silica's is 9.9 eV against a measured 8.9 (Afanas'ev and Stesmans, 2000)."], "this_stack": {"electron_barrier_ev": 1.973, "hole_barrier_ev": 2.94, "r2scan_gap_at_one_k_point_ev": 0.916}, "mean_of_all_stacks": {"electron_barrier_ev": 1.991, "hole_barrier_ev": 2.923, "percent_with_a_gap": 100.0}, "partly_crystallised": false, "strongest_bragg_peak_of_the_cations": 0.262, "mean_atom_of_the_channel_faces": {"bonds_to_insulator_anions": 2.062, "bonds_to_insulator_cations": 0.0, "bonds_along_the_face": 0.0, "share_with_under_four_bonds": 0.0}, "largest_force_left_ev_angstrom": 0.146, "quench_ps": 14.4, "structure_from_learned_potential": {"lattice_angstrom": [[11.361, 0.0, 0.0], [0.0, 11.361, 0.0], [0.0, 0.0, 32.075]], "sites_fractional": [["Ge", 0.0338, 0.0041, 0.4542], ["Ge", 0.245, 0.2165, 0.4448], ["Ge", 0.973, 0.5054, 0.4471], ["Ge", 0.2996, 0.7671, 0.4487], ["Ge", 0.4866, 0.9874, 0.433], ["Ge", 0.7808, 0.2678, 0.4433], ["Ge", 0.5395, 0.4948, 0.4466], ["Ge", 0.7245, 0.7286, 0.4371], ["Ge", 0.1267, 0.3771, 0.4082], ["Ge", 0.3673, 0.121, 0.3928], ["Ge", 0.1398, 0.8702, 0.405], ["Ge", 0.3887, 0.6152, 0.4037], ["Ge", 0.6354, 0.3643, 0.3969], ["Ge", 0.8916, 0.1147, 0.4049], ["Ge", 0.6212, 0.8682, 0.3924], ["Ge", 0.876, 0.6296, 0.396], ["Ge", 0.0042, 0.2519, 0.3584], ["Ge", 0.2435, 0.993, 0.3531], ["Ge", 0.0075, 0.7561, 0.3565], ["Ge", 0.2503, 0.498, 0.3594], ["Ge", 0.4999, 0.2491, 0.3539], ["Ge", 0.756, 0.0027, 0.3564], ["Ge", 0.4946, 0.7417, 0.3528], ["Ge", 0.7516, 0.4999, 0.3534], ["Ge", 0.125, 0.125, 0.3099], ["Ge", 0.375, 0.375, 0.3099], ["Ge", 0.125, 0.625, 0.3099], ["Ge", 0.375, 0.875, 0.3099], ["Ge", 0.625, 0.125, 0.3099], ["Ge", 0.875, 0.375, 0.3099], ["Ge", 0.625, 0.625, 0.3099], ["Ge", 0.875, 0.875, 0.3099], ["Ge", 0.0, 0.0, 0.2656], ["Ge", 0.25, 0.25, 0.2656], ["Ge", 0.0, 0.5, 0.2656], ["Ge", 0.25, 0.75, 0.2656], ["Ge", 0.5, 0.0, 0.2656], ["Ge", 0.75, 0.25, 0.2656], ["Ge", 0.5, 0.5, 0.2656], ["Ge", 0.75, 0.75, 0.2656], ["Ge", 0.125, 0.375, 0.2214], ["Ge", 0.375, 0.125, 0.2214], ["Ge", 0.125, 0.875, 0.2214], ["Ge", 0.375, 0.625, 0.2214], ["Ge", 0.625, 0.375, 0.2214], ["Ge", 0.875, 0.125, 0.2214], ["Ge", 0.625, 0.875, 0.2214], ["Ge", 0.875, 0.625, 0.2214], ["Ge", 0.0, 0.25, 0.1771], ["Ge", 0.25, 0.0, 0.1771], ["Ge", 0.0, 0.75, 0.1771], ["Ge", 0.25, 0.5, 0.1771], ["Ge", 0.5, 0.25, 0.1771], ["Ge", 0.75, 0.0, 0.1771], ["Ge", 0.5, 0.75, 0.1771], ["Ge", 0.75, 0.5, 0.1771], ["Ge", 0.125, 0.125, 0.1328], ["Ge", 0.375, 0.375, 0.1328], ["Ge", 0.125, 0.625, 0.1328], ["Ge", 0.375, 0.875, 0.1328], ["Ge", 0.625, 0.125, 0.1328], ["Ge", 0.875, 0.375, 0.1328], ["Ge", 0.625, 0.625, 0.1328], ["Ge", 0.875, 0.875, 0.1328], ["Ge", 0.9988, 0.0022, 0.0893], ["Ge", 0.2434, 0.2578, 0.0875], ["Ge", 0.9987, 0.5039, 0.0862], ["Ge", 0.247, 0.7554, 0.0865], ["Ge", 0.4942, 0.0082, 0.0841], ["Ge", 0.7519, 0.2495, 0.0883], ["Ge", 0.4965, 0.5004, 0.0892], ["Ge", 0.7459, 0.7603, 0.0882], ["Ge", 0.119, 0.3771, 0.04], ["Ge", 0.3614, 0.1382, 0.0397], ["Ge", 0.1282, 0.8892, 0.0415], ["Ge", 0.3679, 0.6199, 0.0455], ["Ge", 0.6169, 0.3739, 0.0446], ["Ge", 0.8518, 0.099, 0.046], ["Ge", 0.6233, 0.8815, 0.0399], ["Ge", 0.8807, 0.6473, 0.0446], ["Ge", 0.994, 0.2208, 0.008], ["Ge", 0.2215, 0.0357, 0.9912], ["Ge", 0.9846, 0.7919, 0.996], ["Ge", 0.2573, 0.4982, 0.9955], ["Ge", 0.4625, 0.2854, 0.9951], ["Ge", 0.7395, 0.953, 0.9789], ["Ge", 0.5052, 0.7309, 0.0027], ["Ge", 0.7265, 0.5359, 0.0104], ["Ga", 0.7026, 0.5755, 0.9229], ["O", 0.6968, 0.2026, 0.6533], ["O", 0.0666, 0.3794, 0.9001], ["O", 0.4248, 0.7826, 0.9593], ["O", 0.5494, 0.4201, 0.4953], ["Y", 0.3797, 0.1383, 0.8956], ["O", 0.9217, 0.0204, 0.8911], ["O", 0.0426, 0.5972, 0.7701], ["O", 0.111, 0.6783, 0.8718], ["O", 0.564, 0.5938, 0.7343], ["O", 0.3963, 0.5484, 0.5941], ["Y", 0.6076, 0.8175, 0.6945], ["Y", 0.8242, 0.9491, 0.7796], ["O", 0.2824, 0.5781, 0.6703], ["O", 0.0773, 0.6174, 0.5766], ["O", 0.6487, 0.6052, 0.4634], ["O", 0.867, 0.0325, 0.6369], ["O", 0.791, 0.4857, 0.9626], ["Y", 0.0251, 0.0387, 0.5926], ["O", 0.3036, 0.3954, 0.7417], ["Y", 0.7198, 0.2898, 0.9492], ["O", 0.4438, 0.3463, 0.6528], ["O", 0.3799, 0.0999, 0.8285], ["O", 0.4491, 0.1949, 0.7481], ["O", 0.5196, 0.2314, 0.948], ["O", 0.412, 0.8752, 0.4648], ["O", 0.8979, 0.35, 0.8029], ["Y", 0.4494, 0.506, 0.881], ["O", 0.7619, 0.9372, 0.5522], ["O", 0.7428, 0.2375, 0.4963], ["Ga", 0.3386, 0.8557, 0.7341], ["Y", 0.2154, 0.2474, 0.5492], ["O", 0.7353, 0.6664, 0.559], ["O", 0.2355, 0.9763, 0.7468], ["Y", 0.8474, 0.6411, 0.7573], ["O", 0.3543, 0.342, 0.8836], ["O", 0.2252, 0.0574, 0.5781], ["O", 0.6994, 0.8787, 0.9319], ["O", 0.6322, 0.4197, 0.5896], ["O", 0.6261, 0.4437, 0.902], ["O", 0.6927, 0.0115, 0.824], ["Y", 0.8835, 0.8037, 0.5335], ["O", 0.793, 0.2427, 0.8899], ["O", 0.2712, 0.7578, 0.6027], ["O", 0.558, 0.6572, 0.6443], ["Y", 0.6908, 0.0309, 0.6077], ["Ga", 0.2911, 0.2321, 0.7477], ["O", 0.0776, 0.4379, 0.7007], ["Ga", 0.468, 0.4027, 0.5999], ["O", 0.6173, 0.3585, 0.7148], ["O", 0.0103, 0.1882, 0.5474], ["O", 0.23, 0.2002, 0.6953], ["Y", 0.7601, 0.3964, 0.8467], ["O", 0.5614, 0.061, 0.4733], ["Ga", 0.0143, 0.4972, 0.5432], ["O", 0.6357, 0.6849, 0.8817], ["O", 0.8333, 0.4212, 0.6433], ["Y", 0.999, 0.1895, 0.9091], ["O", 0.1968, 0.2764, 0.6166], ["O", 0.1954, 0.9018, 0.8649], ["Y", 0.5256, 0.8341, 0.9048], ["O", 0.2099, 0.576, 0.951], ["Y", 0.2365, 0.636, 0.8207], ["O", 0.6323, 0.3289, 0.804], ["Y", 0.5571, 0.6979, 0.7875], ["Y", 0.531, 0.0575, 0.7909], ["O", 0.1863, 0.4492, 0.8258], ["Y", 0.2613, 0.5985, 0.5506], ["O", 0.6327, 0.004, 0.678], ["O", 0.1495, 0.2047, 0.7744], ["O", 0.2635, 0.7014, 0.4953], ["O", 0.5144, 0.8117, 0.5703], ["O", 0.4081, 0.2973, 0.5628], ["Ga", 0.7416, 0.3159, 0.6153], ["O", 0.8893, 0.913, 0.9872], ["Y", 0.0321, 0.5615, 0.916], ["Ga", 0.3864, 0.6705, 0.6418], ["O", 0.7246, 0.5808, 0.8084], ["O", 0.9641, 0.5857, 0.4958], ["O", 0.7249, 0.1056, 0.7449], ["Y", 0.3793, 0.9475, 0.5944], ["Y", 0.256, 0.3869, 0.6696], ["O", 0.3752, 0.407, 0.9759], ["Y", 0.7294, 0.0493, 0.8885], ["O", 0.9149, 0.2763, 0.9652], ["O", 0.8359, 0.4657, 0.7264], ["Y", 0.7118, 0.4998, 0.529], ["O", 0.4035, 0.8088, 0.6809], ["Ga", 0.2424, 0.1317, 0.6402], ["O", 0.1018, 0.1367, 0.975], ["Ga", 0.632, 0.7296, 0.5979], ["Y", 0.6781, 0.5221, 0.6822], ["Y", 0.2371, 0.7822, 0.9182], ["O", 0.4826, 0.8782, 0.7626], ["O", 0.1141, 0.0342, 0.6532], ["O", 0.0381, 0.7547, 0.9458], ["O", 0.8441, 0.5757, 0.8888], ["Y", 0.6018, 0.909, 0.5185], ["O", 0.9175, 0.224, 0.7061], ["Y", 0.5233, 0.1864, 0.6829], ["Ga", 0.8671, 0.248, 0.5372], ["O", 0.1592, 0.4325, 0.5336], ["Ga", 0.9306, 0.3824, 0.6868], ["O", 0.2737, 0.7207, 0.7596], ["O", 0.7106, 0.7979, 0.759], ["O", 0.4421, 0.5488, 0.8152], ["O", 0.7121, 0.8362, 0.6306], ["Ga", 0.7956, 0.0893, 0.6898], ["O", 0.8604, 0.3988, 0.4594], ["O", 0.7895, 0.6892, 0.6923], ["O", 0.5266, 0.0148, 0.8904], ["O", 0.3697, 0.6982, 0.8777], ["O", 0.5278, 0.0506, 0.56], ["Y", 0.7643, 0.2925, 0.7541], ["O", 0.9954, 0.932, 0.4998], ["O", 0.0596, 0.7367, 0.6676], ["Y", 0.4924, 0.4161, 0.7631], ["O", 0.7329, 0.0978, 0.9597], ["O", 0.7527, 0.8133, 0.4813], ["O", 0.9047, 0.9643, 0.7141], ["Ga", 0.1094, 0.7414, 0.6133], ["Ga", 0.198, 0.3401, 0.8685], ["O", 0.1376, 0.1188, 0.4679], ["O", 0.9926, 0.8445, 0.5937], ["O", 0.6229, 0.6305, 0.9776], ["Y", 0.5228, 0.216, 0.5179], ["Y", 0.0067, 0.872, 0.8615], ["O", 0.8678, 0.7835, 0.8245], ["O", 0.3363, 0.2336, 0.4884], ["Y", 0.1503, 0.6341, 0.7141], ["O", 0.0104, 0.978, 0.8031], ["O", 0.3957, 0.0752, 0.644], ["Y", 0.8903, 0.8377, 0.6599], ["Y", 0.0788, 0.073, 0.7189], ["O", 0.1725, 0.1762, 0.8721], ["O", 0.7564, 0.2023, 0.5752], ["Y", 0.066, 0.3967, 0.7757], ["Ga", 0.777, 0.6786, 0.8504], ["O", 0.8772, 0.4115, 0.5498], ["Y", 0.1963, 0.0433, 0.8161], ["O", 0.2807, 0.9933, 0.9428]]}, "structure_after_r2scan": {"lattice_angstrom": [[11.361, 0.0, 0.0], [0.0, 11.361, 0.0], [0.0, 0.0, 32.075]], "sites_fractional": [["Ge", 0.0311, 0.0001, 0.4513], ["Ge", 0.2408, 0.2136, 0.4426], ["Ge", 0.9686, 0.5012, 0.4446], ["Ge", 0.2978, 0.7703, 0.4476], ["Ge", 0.4848, 0.9899, 0.4323], ["Ge", 0.7739, 0.267, 0.4443], ["Ge", 0.5364, 0.4988, 0.4438], ["Ge", 0.7249, 0.7295, 0.4366], ["Ge", 0.1249, 0.3754, 0.4074], ["Ge", 0.3664, 0.1219, 0.3916], ["Ge", 0.1386, 0.869, 0.4037], ["Ge", 0.3857, 0.6188, 0.4031], ["Ge", 0.6321, 0.3641, 0.3967], ["Ge", 0.8871, 0.115, 0.4059], ["Ge", 0.6201, 0.8697, 0.3928], ["Ge", 0.8748, 0.63, 0.395], ["Ge", 0.0012, 0.2501, 0.3581], ["Ge", 0.2431, 0.9918, 0.3521], ["Ge", 0.0073, 0.755, 0.355], ["Ge", 0.2494, 0.4981, 0.3583], ["Ge", 0.4998, 0.249, 0.3528], ["Ge", 0.7555, 0.0029, 0.3559], ["Ge", 0.4952, 0.7424, 0.3524], ["Ge", 0.7505, 0.4985, 0.3529], ["Ge", 0.125, 0.125, 0.3099], ["Ge", 0.375, 0.375, 0.3099], ["Ge", 0.125, 0.625, 0.3099], ["Ge", 0.375, 0.875, 0.3099], ["Ge", 0.625, 0.125, 0.3099], ["Ge", 0.875, 0.375, 0.3099], ["Ge", 0.625, 0.625, 0.3099], ["Ge", 0.875, 0.875, 0.3099], ["Ge", 0.0, 0.0, 0.2656], ["Ge", 0.25, 0.25, 0.2656], ["Ge", 0.0, 0.5, 0.2656], ["Ge", 0.25, 0.75, 0.2656], ["Ge", 0.5, 0.0, 0.2656], ["Ge", 0.75, 0.25, 0.2656], ["Ge", 0.5, 0.5, 0.2656], ["Ge", 0.75, 0.75, 0.2656], ["Ge", 0.125, 0.375, 0.2214], ["Ge", 0.375, 0.125, 0.2214], ["Ge", 0.125, 0.875, 0.2214], ["Ge", 0.375, 0.625, 0.2214], ["Ge", 0.625, 0.375, 0.2214], ["Ge", 0.875, 0.125, 0.2214], ["Ge", 0.625, 0.875, 0.2214], ["Ge", 0.875, 0.625, 0.2214], ["Ge", 0.0, 0.25, 0.1771], ["Ge", 0.25, 0.0, 0.1771], ["Ge", 0.0, 0.75, 0.1771], ["Ge", 0.25, 0.5, 0.1771], ["Ge", 0.5, 0.25, 0.1771], ["Ge", 0.75, 0.0, 0.1771], ["Ge", 0.5, 0.75, 0.1771], ["Ge", 0.75, 0.5, 0.1771], ["Ge", 0.125, 0.125, 0.1328], ["Ge", 0.375, 0.375, 0.1328], ["Ge", 0.125, 0.625, 0.1328], ["Ge", 0.375, 0.875, 0.1328], ["Ge", 0.625, 0.125, 0.1328], ["Ge", 0.875, 0.375, 0.1328], ["Ge", 0.625, 0.625, 0.1328], ["Ge", 0.875, 0.875, 0.1328], ["Ge", 0.9983, 0.0015, 0.0891], ["Ge", 0.2437, 0.2559, 0.0882], ["Ge", 0.9979, 0.5035, 0.0869], ["Ge", 0.2475, 0.7546, 0.0872], ["Ge", 0.4943, 0.0066, 0.0848], ["Ge", 0.7521, 0.2485, 0.0884], ["Ge", 0.4963, 0.4999, 0.0901], ["Ge", 0.7467, 0.7586, 0.0881], ["Ge", 0.1136, 0.3713, 0.0414], ["Ge", 0.3601, 0.1345, 0.0402], ["Ge", 0.1256, 0.8837, 0.0412], ["Ge", 0.3658, 0.6166, 0.0463], ["Ge", 0.6141, 0.3713, 0.0453], ["Ge", 0.8481, 0.0954, 0.0459], ["Ge", 0.6198, 0.8765, 0.0404], ["Ge", 0.8796, 0.6435, 0.0436], ["Ge", 0.9899, 0.2157, 0.008], ["Ge", 0.2181, 0.0317, 0.9922], ["Ge", 0.9823, 0.7875, 0.9945], ["Ge", 0.2525, 0.4913, 0.999], ["Ge", 0.4596, 0.2837, 0.9963], ["Ge", 0.7371, 0.9491, 0.9813], ["Ge", 0.5031, 0.7237, 0.0027], ["Ge", 0.7243, 0.5301, 0.0113], ["Ga", 0.6979, 0.5651, 0.9234], ["O", 0.646, 0.1948, 0.6392], ["O", 0.0641, 0.3671, 0.8995], ["O", 0.4242, 0.7705, 0.9582], ["O", 0.5409, 0.4228, 0.4922], ["Y", 0.3721, 0.1236, 0.8963], ["O", 0.915, 0.0081, 0.8933], ["O", 0.0302, 0.5781, 0.7663], ["O", 0.1104, 0.6561, 0.8733], ["O", 0.5606, 0.5759, 0.7347], ["O", 0.397, 0.5462, 0.5908], ["Y", 0.6023, 0.8017, 0.6952], ["Y", 0.8217, 0.9274, 0.7851], ["O", 0.2696, 0.5653, 0.666], ["O", 0.0664, 0.6337, 0.5712], ["O", 0.6479, 0.6052, 0.4612], ["O", 0.8521, 0.0197, 0.6433], ["O", 0.7853, 0.4769, 0.9635], ["Y", 0.9938, 0.052, 0.5935], ["O", 0.2948, 0.3805, 0.7397], ["Y", 0.7149, 0.283, 0.9486], ["O", 0.4364, 0.3493, 0.6508], ["O", 0.3784, 0.0701, 0.8301], ["O", 0.443, 0.1798, 0.7498], ["O", 0.5174, 0.2316, 0.9496], ["O", 0.4076, 0.8798, 0.4637], ["O", 0.8914, 0.3345, 0.8021], ["Y", 0.4466, 0.4879, 0.8799], ["O", 0.7674, 0.9345, 0.5535], ["O", 0.7385, 0.2438, 0.4989], ["Ga", 0.3309, 0.8338, 0.7346], ["Y", 0.2065, 0.2436, 0.5473], ["O", 0.7329, 0.6573, 0.559], ["O", 0.2271, 0.9551, 0.7463], ["Y", 0.8387, 0.6233, 0.7554], ["O", 0.3473, 0.3269, 0.8824], ["O", 0.2138, 0.0528, 0.5764], ["O", 0.6946, 0.8699, 0.9351], ["O", 0.6255, 0.3909, 0.5781], ["O", 0.6233, 0.4328, 0.902], ["O", 0.6745, 0.9697, 0.829], ["Y", 0.8888, 0.799, 0.5332], ["O", 0.7883, 0.2307, 0.8895], ["O", 0.2685, 0.7562, 0.6014], ["O", 0.5534, 0.6447, 0.6426], ["Y", 0.6822, 0.0222, 0.6093], ["Ga", 0.2855, 0.217, 0.7462], ["O", 0.0647, 0.4175, 0.6982], ["Ga", 0.4626, 0.3974, 0.597], ["O", 0.6078, 0.3371, 0.7144], ["O", 0.0168, 0.1859, 0.5396], ["O", 0.2394, 0.1817, 0.6923], ["Y", 0.7574, 0.3852, 0.8465], ["O", 0.5608, 0.0653, 0.472], ["Ga", 0.0125, 0.5019, 0.5413], ["O", 0.6355, 0.6758, 0.8829], ["O", 0.8128, 0.4025, 0.6433], ["Y", 0.9929, 0.1776, 0.9089], ["O", 0.1821, 0.2642, 0.6157], ["O", 0.1926, 0.8833, 0.8671], ["Y", 0.5272, 0.828, 0.905], ["O", 0.195, 0.5705, 0.9563], ["Y", 0.2337, 0.6166, 0.8206], ["O", 0.6256, 0.3208, 0.8049], ["Y", 0.5545, 0.6806, 0.7881], ["Y", 0.5266, 0.0347, 0.7898], ["O", 0.1784, 0.4306, 0.8229], ["Y", 0.2579, 0.6013, 0.5494], ["O", 0.6329, 0.9979, 0.6848], ["O", 0.1434, 0.1848, 0.7717], ["O", 0.2638, 0.7048, 0.4946], ["O", 0.518, 0.8126, 0.5673], ["O", 0.3961, 0.2917, 0.5618], ["Ga", 0.7321, 0.2998, 0.6101], ["O", 0.8881, 0.909, 0.987], ["Y", 0.0261, 0.5456, 0.9173], ["Ga", 0.381, 0.6591, 0.641], ["O", 0.7205, 0.5671, 0.8091], ["O", 0.9649, 0.5837, 0.4925], ["O", 0.7279, 0.0855, 0.7541], ["Y", 0.3732, 0.9458, 0.5859], ["Y", 0.2455, 0.3726, 0.6676], ["O", 0.3677, 0.4015, 0.9771], ["Y", 0.7236, 0.0384, 0.8901], ["O", 0.9114, 0.2692, 0.9646], ["O", 0.824, 0.4483, 0.7255], ["Y", 0.7104, 0.495, 0.5251], ["O", 0.4006, 0.7863, 0.6831], ["Ga", 0.2328, 0.1156, 0.6354], ["O", 0.0981, 0.1308, 0.9759], ["Ga", 0.6268, 0.7227, 0.5965], ["Y", 0.6657, 0.504, 0.6816], ["Y", 0.2362, 0.7602, 0.919], ["O", 0.4746, 0.856, 0.7634], ["O", 0.0981, 0.0314, 0.6513], ["O", 0.03, 0.7506, 0.9434], ["O", 0.8401, 0.5603, 0.8893], ["Y", 0.6104, 0.9138, 0.5171], ["O", 0.8993, 0.2064, 0.7062], ["Y", 0.5014, 0.1793, 0.6798], ["Ga", 0.8739, 0.2513, 0.5351], ["O", 0.1575, 0.4354, 0.5354], ["Ga", 0.9155, 0.3639, 0.6855], ["O", 0.2609, 0.7004, 0.7589], ["O", 0.7067, 0.7806, 0.7599], ["O", 0.4346, 0.5336, 0.8141], ["O", 0.6996, 0.8295, 0.6318], ["Ga", 0.7903, 0.0576, 0.6982], ["O", 0.8527, 0.4001, 0.4586], ["O", 0.7804, 0.674, 0.6909], ["O", 0.5232, 0.0112, 0.8978], ["O", 0.3637, 0.6717, 0.8788], ["O", 0.5294, 0.0528, 0.5572], ["Y", 0.7544, 0.2765, 0.7548], ["O", 0.9918, 0.924, 0.4959], ["O", 0.0554, 0.7303, 0.6656], ["Y", 0.4838, 0.3997, 0.7628], ["O", 0.7273, 0.092, 0.9606], ["O", 0.7541, 0.8088, 0.4818], ["O", 0.903, 0.9402, 0.7183], ["Ga", 0.1057, 0.7491, 0.6113], ["Ga", 0.1914, 0.3247, 0.8664], ["O", 0.1377, 0.1112, 0.4643], ["O", 0.9857, 0.8524, 0.5942], ["O", 0.6198, 0.6225, 0.9787], ["Y", 0.5138, 0.2215, 0.5163], ["Y", 0.0036, 0.8556, 0.8669], ["O", 0.8694, 0.7683, 0.8276], ["O", 0.3292, 0.2319, 0.4869], ["Y", 0.1405, 0.6196, 0.7116], ["O", 0.0062, 0.9601, 0.8084], ["O", 0.3884, 0.0569, 0.6392], ["Y", 0.8826, 0.8246, 0.6594], ["Y", 0.0773, 0.055, 0.7174], ["O", 0.1641, 0.1613, 0.8703], ["O", 0.8097, 0.182, 0.5814], ["Y", 0.0572, 0.3801, 0.7729], ["Ga", 0.7745, 0.6639, 0.8509], ["O", 0.878, 0.4132, 0.5485], ["Y", 0.1903, 0.0235, 0.8164], ["O", 0.2768, 0.989, 0.9442]]}, "definitions": "The barrier for holes is the channel's valence edge less the insulator's, and that for electrons is the insulator's conduction edge less the channel's. By our own rule, the glass's valence edge passes over one filled level for every 20 anions, which in oxides usually puts it 0.2 to 0.7 eV under the highest, and with nitrogen can put it further. Its conduction edge passes over up to as many empty levels that are spread over fewer than ten atoms.", "run_times": ["r²SCAN and HSE06 on the channel's crystal in our DFT code (8 atoms): 44 s on 16 vCPUs (Intel Xeon).", "melt, quench and vibrations of the glass with PET-MAD, 6 runs (100 atoms): 1,458 to 2,044 s each on 4 vCPUs (AMD EPYC).", "r²SCAN relaxation of the glass in our DFT code, 6 runs (100 atoms): 153 to 437 s each on 16 vCPUs (AMD EPYC, Intel Xeon).", "levels of the glass in our DFT code, once with HSE06 and twice with dielectric-dependent PBE0, 6 runs (100 atoms): 248 to 917 s each on 16 vCPUs (AMD EPYC, Intel Xeon).", "melt and quench of the insulator on the channel with PET-MAD, 10 runs (229 atoms): 571 to 1,191 s each on 16 vCPUs (AMD EPYC, Intel Xeon).", "r²SCAN relaxation of the stack in our DFT code, 10 runs (229 atoms): 255 to 550 s each on 16 vCPUs (AMD EPYC, Intel Xeon)."]}